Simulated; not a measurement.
{"formula": "K8Sb2Te", "space_group": "Immm", "property": "band gap", "method": {"name": "HSE06, without phonons or spin–orbit coupling, but for the values that name the coupling", "program": "dft", "known_error": "In our tests on 150 semiconductors to which it gave 1 to 4 eV, HSE06 missed the measured gap by 0.3 eV on average, and was up to about 1 eV too narrow in ionic ones."}, "notes": ["The change that spin–orbit coupling makes to the gap is from HSE06 made self-consistent with it.", "In our tests on 16 gaps under 4 eV, HSE06 with the coupling was 0.2 eV narrower than measured on average, and it can be 1 eV narrower in an ionic crystal.", "Coordinates of k are in the reciprocal axes of the conventional cell."], "values": {"band_gap_eV": 1.2, "gap_type": "indirect, but nearly direct", "valence_top_at": "zone-boundary point k = (0, 0, 1)", "conduction_bottom_at": "Γ", "least_direct_gap_eV": 1.22, "least_direct_gap_at": "Γ", "band_gap_with_spin_orbit_eV": 1.08, "gap_type_with_spin_orbit": "indirect", "least_direct_gap_with_spin_orbit_eV": 1.13}, "structure": {"cell": {"a": 5.873, "b": 8.299, "c": 17.674}, "sites": [["K", "4g", 0, 0.2794, 0], ["K", "4i", 0, 0, 0.1819], ["K", "8l", 0, 0.2346, 0.3466], ["Sb", "4j", 0.5, 0, 0.3204], ["Te", "2b", 0, 0.5, 0.5]], "relaxed_in": "r²SCAN+rVV10", "starting_structure": "a calculated one from the Alexandria database"}, "ground_state": {"method": "r²SCAN+rVV10", "program": "dft", "energy_above_hull_meV_per_atom": 2, "band_gap_eV": 1.02, "band_gap_with_spin_orbit_eV": 0.92, "magnetic_order": "none"}, "run_times": {"this_property": ["HSE06 single point with band energies (11 atoms, 48 k-points, bands at 3 k-points): 16 s on 32 vCPUs (AMD EPYC).", "HSE06 single point with band energies (11 atoms, 9 k-points, bands at 1 k-point): 15 s on 16 vCPUs (Intel Xeon).", "HSE06+SOC single point with band energies (11 atoms, 9 k-points, bands at 1 k-point): 62 s on 16 vCPUs (Intel Xeon).", "Together these used 29 vCPU-minutes."]}}